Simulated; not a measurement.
{"formula": "K3CdB5O10", "space_group": "P2_1/c", "property": "relaxed structure and ground state", "method": {"name": "PBE0", "program": "dft", "in_general": "The crystal is relaxed with density functional theory in a plane-wave PAW code, using PBE0, a hybrid functional with a quarter of exact exchange, with spin. DFT starts from a learned potential's guess (PET-MAD or PET-OMat) where that lies near the starting structure, and from the starting structure too where the guess goes far. A few collinear magnetic orders are tried wherever a moment survives, and the relaxation keeps the starting symmetry unless such an order lowers it. All this is at 0 K, for perfectly ordered crystals, without zero-point energy, spin–orbit coupling, a Hubbard U or long-range dispersion forces. Here r²SCAN relaxes each crystal first and searches its magnetic orders. PBE0 then relaxes it again on a coarser k-mesh, and its energy is corrected to the usual mesh by the change that r²SCAN shows between the two. In HSE06, where we tested it, that leaves an error of about 2 meV per atom in an insulator, and up to 20 in a metal. Where both functionals give a crystal no moments and a gap of over 0.15 eV, and r²SCAN shows that the coarser mesh displaces its structure, that is corrected in the same way."}, "structure": {"cell": {"a": 7.677, "b": 19.463, "c": 8.474, "beta": 119.2}, "sites": [["K", "4e", 0.173, 0.0743, 0.1381], ["K", "4e", 0.1733, 0.0769, 0.6651], ["K", "4e", 0.2492, 0.7517, 0.0899], ["Cd", "4e", 0.3241, 0.6036, 0.366], ["B", "4e", 0.0972, 0.1975, 0.3401], ["B", "4e", 0.3427, 0.2107, -0.0244], ["B", "4e", 0.3166, 0.5802, 1.0096], ["B", "4e", 0.3229, 0.5807, 0.7234], ["B", "4e", 0.4592, 0.1652, 0.5318], ["O", "4e", 0.145, 0.2327, 0.8716], ["O", "4e", 0.0895, 0.6804, 0.2756], ["O", "4e", 0.245, 0.1495, 0.4312], ["O", "4e", 0.2436, 0.553, 0.1104], ["O", "4e", 0.2534, 0.5533, 0.8361], ["O", "4e", 0.2544, 0.5532, 0.5589], ["O", "4e", 0.3763, 0.1431, -0.0029], ["O", "4e", 0.4905, 0.2399, 0.5476], ["O", "4e", 0.4441, 0.6355, 0.0658], ["O", "4e", 0.4551, 0.6347, 0.7864]], "relaxed_in": "PBE0", "starting_structure": "a measured one from the Crystallography Open Database", "before_relaxation": {"space_group": "P2_1/c", "cell": {"a": 7.671, "b": 19.177, "c": 8.287, "beta": 120.98}, "sites": [["K", "4e", 0.1346, 0.0781, 0.1411], ["K", "4e", 0.1557, 0.0655, 0.7015], ["K", "4e", 0.2741, 0.7474, 0.0544], ["Cd", "4e", 0.3726, 0.5973, 0.3479], ["B", "4e", 0.0626, 0.1896, 0.3656], ["B", "4e", 0.309, 0.2165, 0.0004], ["B", "4e", 0.3367, 0.5742, 0.9767], ["B", "4e", 0.3502, 0.5694, 0.6865], ["B", "4e", 0.4313, 0.1584, 0.5632], ["O", "4e", 0.108, 0.2398, 0.8995], ["O", "4e", 0.1278, 0.6717, 0.2573], ["O", "4e", 0.213, 0.1415, 0.4584], ["O", "4e", 0.2631, 0.5475, 0.0768], ["O", "4e", 0.2666, 0.5473, 0.794], ["O", "4e", 0.2968, 0.5353, 0.5273], ["O", "4e", 0.3392, 0.1478, 0.0156], ["O", "4e", 0.4624, 0.2343, 0.5782], ["O", "4e", 0.4744, 0.6282, 0.0375], ["O", "4e", 0.4754, 0.6268, 0.7457]]}}, "values": {"volume_Å3_per_atom": 14.54, "density_g_per_cm3": 2.67, "formation_energy_eV_per_atom": -2.328, "band_gap_eV": 6.15, "least_direct_gap_eV": 6.26, "magnetic_order": "none"}, "measured": ["Measured at an unlisted temperature: a = 7.671 Å, b = 19.177 Å, c = 8.287 Å and β = 120.98° (Yu et al., Journal of Solid State Chemistry, 2011; COD 1563216). The relaxed volume is 5.8% larger. In the measured cell, the relaxed fractional coordinates put the farthest atom 0.62 Å from its measured place. One K atom's 7 nearest O in the measured crystal lie at a mean of 2.88 Å, and in the relaxed one the same atoms lie at a mean of 3.04 Å. Either the calculation or the measurement may be at fault, since published coordinates are often much less sure than the cell."], "notes_on_the_results": {"notes": ["Relaxed K₃CdB₅O₁₀: space group P2_1/c, 76 atoms in the primitive cell, 14.54 Å³ per atom, 2.67 g/cm³", "Neighbours: K1 has 7 O at 2.70 to 3.21 Å [2 more O at 3.77 Å]. K2 has 7 O (5 at 2.67 to 2.94 and 2 at 3.30 to 3.56 Å) [2 more O at 3.84 to 3.87 Å]. K3 has 7 O (6 at 2.68 to 2.79 and 1 at 3.21 Å) [1 more O at 3.61 Å]. Cd has 4 O at 2.15 to 2.19 Å [CdO₄, with angles of 96 to 119°]. B1, B2, B3 and B4 have 3 O at 1.32 to 1.41 Å. B5 has 4 O at 1.47 Å. O1 has 2 B at 1.40 Å (121° apart) and 3 K (1 at 3.21, 1 at 3.56 and 1 at 3.61 Å). O2 has 1 B at 1.32 Å, 1 Cd at 2.17 Å (B–O–Cd 148°) and 3 K (1 at 2.68, 1 at 2.79 and 1 at 3.21 Å). O3, O8 and O10 have 2 B at 1.37 to 1.47 Å (125 to 126° apart) and 2 K at 2.70 to 2.90 Å. O4, O6 and O7 have 1 B at 1.34 Å, 1 Cd at 2.15 to 2.19 Å (B–O–Cd 117 to 121°) and 2 K at 2.67 to 2.94 Å. O5 has 2 B at 1.40 and 1.41 Å (121° apart) and 2 K at 2.89 and 3.30 Å. O9 has 2 B at 1.37 and 1.47 Å (126° apart) and 2 K at 2.77 and 3.03 Å. The shortest K–B distance is 3.16 Å, K–Cd 3.58 Å and K–K 3.85 Å.", "Formation energy: −2.328 eV per atom, from bcc K (space group Im-3m), hcp Cd (space group P6_3/mmc), α-rhombohedral B (space group R-3m) and O₂ molecules.", "Magnetism: no moments.", "r²SCAN had relaxed the crystal to 13.47 Å³ per atom.", "Band gap (PBE0): 6.15 eV, indirect, from a point near k = (0.27, 0, −0.46) to Γ. The least direct gap is 6.26 eV, at Γ. On this structure r²SCAN's gap is 4.22 eV, and its least direct gap is 4.31 eV. Here k is in the reciprocal axes of the conventional cell."]}, "run_times": {"this_calculation": ["The learned potential PET-MAD, first guess at the structure, which DFT may not use (76 atoms): 24 s on 4 vCPUs (Intel Xeon).", "r²SCAN single point, 3 runs (76 atoms): from 29 s to 32 s (both of those: 48 k-points) on 16 vCPUs (AMD EPYC), summing to 93 s.", "r²SCAN single point (76 atoms, 4 k-points): 19 s on 4 vCPUs (AMD EPYC).", "r²SCAN relaxation (76 atoms, 10 k-points, 10 steps): 77 s on 16 vCPUs (Intel Xeon).", "PBE0 relaxation (76 atoms, 4 k-points, 10 steps): 1.8 min on 32 vCPUs (AMD EPYC).", "r²SCAN single point with band energies, 2 runs (76 atoms, 10 k-points): 16 s (bands at 15 k-points) and 95 s (bands at 43 k-points) on 16 vCPUs.", "PBE0 single point with band energies (76 atoms, 6 k-points, bands at 1 k-point): 62 s on 32 vCPUs (AMD EPYC).", "Together these used 2.8 vCPU-hours."]}}